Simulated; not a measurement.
{"material": "amorphous SiO₂/largely crystalline HfO₂ with an oxide layer of 75% Lu and 25% Ho", "family": "dipole layers between amorphous silica and largely crystalline hafnia", "design": {"dopant": "Ho", "codopant": "Lu", "share": 75}, "added_cations_1e14_per_cm2": {"Ho": 1.81, "Lu": 5.44}, "method": "Learned potentials made this structure. NEP89 quenched the two films, and PET-MAD relaxed them, and then, with every mass set to 25 u, melted the middle of the stack at 5000 K, held it at 3200 K for 4.5 ps, cooled it to 1400 K in 9 ps and then to 100 K, and relaxed it. r²SCAN in our DFT code at 500 eV (PAW, Γ point, dipole correction) then relaxed it for up to 12 steps, towards 0.12 eV/Å. Atoms tagged 0 stayed where the potentials put them, and those tagged 2 moved as one body. The undoped stacks' and crystalline oxides' values were calculated beforehand in our DFT code, with the same PAW files. A threshold shift is the vacuum step of a blank, which is the same stack with a layer of HfO₂, less this stack's. The learned potential is poor for open 4f shells, so it melted Y in place of Ho, and only the DFT relaxation tells the two apart. There Ho is trivalent, with its 4f electrons held in the core, so their levels are left out of the gap.", "check_against_measurements": "This method missed its check: for six elements, differences between mean shifts were 0.32 V off, where 0.25 was allowed and predicting no change gives 0.44. That supports a large change's direction, and not its size. The other quantities are unchecked. No measured shift was compared for Ho. No measured shift was compared for Lu.", "limits": "There is no silicon channel, gate metal or fixed charge, and the layer was put at the interface by hand. The potentials have no explicit long-range electrostatics. PET-MAD's energies favour large dipoles more than r²SCAN's do, so it probably exaggerates differences between layers. The slab's free faces can set its gap. The melt's height is fixed by an assumed volume for each oxide, which the added thickness mostly repeats.", "note": "This is one small glass. Its step scatters from glass to glass by 0.6 to 1.2 V, depending on the layer, so only the mean of many is a prediction. A state's shares are as our DFT code divides it among the atoms, and another division would give other shares.", "caution": "Some of these results are doubtful; see the notes after them.", "zero_of_the_shifts": "The blank only adds HfO₂ to HfO₂, which should shift nothing, yet its vacuum step lies 0.26 ± 0.05 V from that of the stack with no layer, for an unknown cause. So the zero of these shifts is unsure by about that much, and those from the blank were mostly more negative than the measured ones. This layer's mean shift is negative from the blank and positive from the stack with no layer, so the calculation doesn't show which way it moves a threshold.", "threshold_shift_of_all_cells_V": {"mean": -0.136, "standard_error": 0.077, "cells": 128, "mean_from_the_stack_with_no_layer": 0.129}, "r2SCAN": {"vacuum_step_hafnia_less_silica_eV": -1.295, "slab_gap_eV": 3.439, "highest_filled_state_shares": {"Si": 0.0, "O": 0.94, "Hf": 0.06, "Lu": 0.0, "Ho": 0.0}, "lowest_empty_state_shares": {"Si": 0.0, "O": 0.39, "Hf": 0.61, "Lu": 0.0, "Ho": 0.0}, "threshold_shift_V": 0.134, "largest_force_left_eV_per_angstrom": 0.088, "dopants": {"Ho": {"effective_coordination_number": 6.42, "oxygen_bond_angstrom": 2.346, "share_of_its_oxygens_on_Si": 0.75, "share_of_its_oxygens_on_Hf": 0.33}, "Lu": {"effective_coordination_number": 5.19, "oxygen_bond_angstrom": 2.199, "share_of_its_oxygens_on_Si": 0.68, "share_of_its_oxygens_on_Hf": 0.36}}, "Si_O_Si_bridges": 39, "oxygens_on_one_Si": 18, "O_O_bonds": 0}, "structure_from_the_learned_potentials": {"cell_angstrom": [10.5, 10.5, 29.0], "elements": "Si Si O O Si O Si O Si Si O O O O O O Si O O Si O O Si O O O O O Si O O O O Si O O Si Si O O Si O Si Si O O Si Si O O O O O O Si O O O O O O O Si O O Si O Si Si O O Si O O O O O O Hf O Hf O O O Hf O O O O O O O Hf O O Hf O O O Hf O Hf Hf Hf Hf O Hf O Hf Hf O Hf O O O O O Hf O O Hf Hf O O Hf Hf O O O O O O O O O Hf Hf O O O Hf O Hf Hf Lu Lu O Ho O O Ho O O Lu O O O O O Lu O O Lu Lu", "tags": "01010000111000011101111001001111111001100001110001010110001110011110111022211112211121111122122211112122122121122121211221212111121112221121111211111111111111111111", "positions_angstrom": [[4.026, 0.804, 6.002], [5.06, 5.876, 13.794], [7.85, 9.579, 5.156], [6.517, 7.599, 9.817], [6.425, 9.243, 5.914], [7.815, 1.216, 8.37], [9.622, 6.257, 5.832], [5.628, 2.714, 8.65], [3.366, 8.56, 9.283], [3.028, 2.284, 10.864], [6.344, 4.967, 13.32], [0.784, 2.546, 5.312], [5.471, 4.987, 5.363], [0.204, 5.222, 5.131], [9.85, 6.064, 7.45], [4.337, 7.533, 8.413], [7.07, 2.27, 9.35], [2.099, 9.444, 8.75], [6.724, 6.075, 7.424], [5.769, 6.69, 8.723], [10.35, 4.536, 9.624], [3.65, 3.584, 10.131], [9.236, 3.945, 10.619], [9.876, 7.841, 5.485], [8.093, 5.905, 5.322], [4.332, 9.698, 9.885], [2.8, 4.302, 5.251], [1.184, 4.244, 7.324], [7.15, 8.729, 10.826], [8.083, 9.595, 9.804], [1.623, 6.164, 9.052], [2.191, 1.514, 9.66], [6.79, 1.726, 10.812], [4.691, 4.002, 8.943], [5.406, 5.319, 9.529], [3.598, 0.368, 7.536], [8.024, 10.09, 8.28], [1.342, 6.886, 10.494], [6.073, 9.693, 11.644], [4.524, 2.376, 5.846], [1.084, 0.961, 5.615], [5.212, 10.276, 5.53], [9.383, 9.387, 5.726], [9.782, 2.35, 12.93], [8.843, 4.961, 11.828], [0.454, 8.703, 13.621], [1.238, 4.073, 5.712], [2.177, 0.593, 8.325], [4.113, 4.438, 7.503], [4.295, 1.333, 11.417], [6.049, 7.687, 5.516], [2.741, 7.773, 10.615], [2.629, 0.649, 5.134], [10.31, 0.849, 13.286], [5.093, 8.592, 15.56], [6.734, 9.429, 7.516], [9.28, 9.691, 7.331], [1.032, 0.646, 7.202], [8.012, 3.586, 9.601], [2.383, 2.657, 12.305], [7.917, 8.062, 12.022], [10.432, 10.447, 5.033], [4.257, 4.004, 5.946], [4.358, 7.923, 16.942], [3.511, 9.707, 12.519], [0.127, 10.17, 14.348], [9.468, 9.808, 15.446], [0.467, 5.274, 8.344], [4.573, 10.187, 11.384], [10.459, 3.53, 13.849], [1.499, 0.045, 15.126], [6.55, 6.152, 5.829], [5.483, 9.773, 23.155], [7.949, 8.354, 21.812], [2.933, 9.896, 23.268], [6.704, 6.483, 19.746], [1.665, 1.238, 17.642], [0.17, 1.178, 21.191], [0.14, 8.22, 18.952], [10.456, 9.924, 23.311], [9.785, 1.35, 22.958], [4.05, 2.938, 19.417], [0.167, 8.203, 21.204], [7.314, 1.14, 17.482], [9.552, 4.687, 22.825], [6.985, 8.267, 17.922], [3.94, 9.7, 15.211], [1.494, 4.723, 17.517], [4.222, 10.093, 18.607], [6.609, 3.034, 19.249], [3.044, 6.554, 23.196], [7.973, 4.502, 21.641], [5.294, 8.4, 18.991], [0.548, 3.013, 23.105], [8.418, 6.379, 23.286], [6.704, 9.958, 21.585], [4.586, 1.943, 17.19], [9.908, 2.62, 11.328], [5.397, 4.892, 21.212], [7.976, 6.482, 18.152], [5.512, 1.298, 21.349], [2.741, 2.995, 17.778], [4.188, 8.236, 22.706], [1.878, 3.009, 21.579], [7.815, 3.195, 17.64], [2.7, 8.263, 21.292], [1.589, 9.96, 21.662], [6.627, 5.001, 17.69], [4.24, 1.05, 22.959], [0.262, 1.12, 19.074], [9.538, 10.087, 18.514], [9.61, 8.029, 22.863], [0.358, 6.439, 23.167], [4.144, 6.612, 19.127], [2.778, 4.801, 21.351], [0.229, 4.727, 21.15], [5.765, 1.74, 23.967], [5.449, 1.33, 19.03], [1.407, 3.02, 19.512], [8.635, 2.959, 23.667], [6.914, 6.328, 21.768], [0.074, 4.678, 18.999], [8.023, 0.869, 22.237], [4.01, 4.658, 17.46], [4.307, 4.937, 22.86], [5.041, 3.235, 15.679], [9.524, 2.717, 18.706], [1.53, 8.12, 17.345], [1.466, 6.494, 19.355], [3.464, 3.014, 23.03], [1.343, 9.856, 19.588], [8.184, 2.515, 13.283], [1.923, 6.551, 14.903], [5.536, 6.766, 23.143], [2.718, 1.145, 21.438], [1.671, 6.464, 21.598], [2.802, 6.387, 17.663], [5.344, 8.346, 21.036], [5.996, 4.292, 23.647], [5.1, 2.068, 14.075], [8.034, 9.803, 16.975], [9.151, 4.862, 17.487], [5.253, 4.735, 19.184], [6.825, 2.807, 22.727], [2.724, 9.935, 17.033], [0.095, 7.537, 15.508], [6.498, 9.342, 15.732], [3.135, 1.048, 13.948], [1.337, 6.192, 12.02], [4.321, 4.934, 14.898], [2.134, 4.543, 13.883], [6.546, 10.15, 19.616], [9.32, 6.365, 14.421], [8.379, 4.536, 14.192], [2.86, 2.87, 15.456], [3.861, 6.034, 12.732], [9.455, 6.494, 19.496], [7.12, 3.428, 15.718], [9.365, 7.823, 17.291], [2.609, 7.747, 13.067], [5.247, 7.386, 14.444], [10.462, 7.651, 10.483], [6.272, 2.762, 12.473], [9.582, 6.987, 12.283]]}, "structure_after_r2SCAN": {"cell_angstrom": [10.5, 10.5, 29.0], "elements": "Si Si O O Si O Si O Si Si O O O O O O Si O O Si O O Si O O O O O Si O O O O Si O O Si Si O O Si O Si Si O O Si Si O O O O O O Si O O O O O O O Si O O Si O Si Si O O Si O O O O O O Hf O Hf O O O Hf O O O O O O O Hf O O Hf O O O Hf O Hf Hf Hf Hf O Hf O Hf Hf O Hf O O O O O Hf O O Hf Hf O O Hf Hf O O O O O O O O O Hf Hf O O O Hf O Hf Hf Lu Lu O Ho O O Ho O O Lu O O O O O Lu O O Lu Lu", "tags": "01010000111000011101111001001111111001100001110001010110001110011110111022211112211121111122122211112122122121122121211221212111121112221121111211111111111111111111", "positions_angstrom": [[4.026, 0.804, 6.002], [5.156, 5.643, 13.554], [7.85, 9.579, 5.156], [6.54, 7.56, 9.798], [6.425, 9.243, 5.914], [7.815, 1.216, 8.37], [9.622, 6.257, 5.832], [5.628, 2.714, 8.65], [3.416, 8.544, 9.221], [3.034, 2.241, 10.824], [6.501, 4.824, 13.137], [0.784, 2.546, 5.312], [5.471, 4.987, 5.363], [0.204, 5.222, 5.131], [9.85, 6.064, 7.45], [4.362, 7.509, 8.338], [7.007, 2.177, 9.372], [2.128, 9.437, 8.762], [6.724, 6.075, 7.424], [5.776, 6.672, 8.705], [10.253, 4.484, 9.528], [3.656, 3.542, 10.11], [9.296, 3.84, 10.625], [9.876, 7.841, 5.485], [8.093, 5.905, 5.322], [4.433, 9.661, 9.776], [2.8, 4.302, 5.251], [1.184, 4.244, 7.324], [7.201, 8.666, 10.808], [8.105, 9.569, 9.794], [1.684, 6.061, 9.05], [2.154, 1.509, 9.647], [6.643, 1.449, 10.727], [4.689, 4.0, 8.939], [5.398, 5.314, 9.527], [3.598, 0.368, 7.536], [8.024, 10.09, 8.28], [1.442, 6.827, 10.467], [6.089, 9.553, 11.654], [4.524, 2.376, 5.846], [1.084, 0.961, 5.615], [5.212, 10.276, 5.53], [9.383, 9.387, 5.726], [9.957, 2.156, 12.788], [9.012, 4.844, 11.862], [0.647, 8.486, 13.449], [1.238, 4.073, 5.712], [2.177, 0.593, 8.325], [4.113, 4.438, 7.503], [4.226, 1.222, 11.384], [6.049, 7.687, 5.516], [2.85, 7.704, 10.554], [2.629, 0.649, 5.134], [10.488, 0.641, 13.071], [5.231, 8.406, 15.236], [6.734, 9.429, 7.516], [9.28, 9.691, 7.331], [1.032, 0.646, 7.202], [7.899, 3.467, 9.868], [2.394, 2.595, 12.266], [8.009, 7.982, 11.97], [10.432, 10.447, 5.033], [4.257, 4.004, 5.946], [4.536, 7.682, 16.587], [3.55, 9.567, 12.379], [0.307, 9.967, 14.142], [9.65, 9.595, 15.235], [0.467, 5.274, 8.344], [4.631, 10.105, 11.292], [10.603, 3.304, 13.77], [1.672, -0.151, 14.906], [6.55, 6.152, 5.829], [5.624, 9.456, 22.834], [8.09, 8.036, 21.491], [3.075, 9.579, 22.947], [6.812, 6.172, 19.425], [1.778, 0.944, 17.369], [0.309, 0.881, 20.879], [0.285, 7.918, 18.688], [10.598, 9.607, 22.99], [9.926, 1.033, 22.637], [4.152, 2.635, 19.153], [0.31, 7.873, 20.89], [7.445, 0.841, 17.179], [9.693, 4.37, 22.504], [7.121, 7.96, 17.613], [4.128, 9.574, 14.975], [1.6, 4.416, 17.185], [4.355, 9.791, 18.354], [6.711, 2.737, 18.935], [3.186, 6.237, 22.874], [8.114, 4.185, 21.32], [5.418, 8.077, 18.664], [0.69, 2.696, 22.783], [8.559, 6.062, 22.965], [6.846, 9.641, 21.264], [4.674, 1.633, 16.915], [10.08, 2.517, 11.204], [5.541, 4.578, 20.899], [8.104, 6.174, 17.853], [5.654, 0.98, 21.028], [2.838, 2.694, 17.512], [4.329, 7.919, 22.385], [2.019, 2.692, 21.258], [7.943, 2.875, 17.368], [2.842, 7.946, 20.971], [1.731, 9.642, 21.34], [6.722, 4.7, 17.373], [4.381, 0.733, 22.638], [0.365, 0.818, 18.778], [9.654, 9.79, 18.244], [9.751, 7.712, 22.542], [0.499, 6.122, 22.846], [4.266, 6.325, 18.715], [2.92, 4.484, 21.03], [0.368, 4.424, 20.838], [5.907, 1.423, 23.646], [5.561, 1.023, 18.75], [1.516, 2.733, 19.21], [8.777, 2.642, 23.346], [7.055, 6.011, 21.447], [0.204, 4.395, 18.684], [8.165, 0.552, 21.916], [4.121, 4.321, 17.181], [4.449, 4.62, 22.539], [5.183, 3.057, 15.53], [9.645, 2.417, 18.416], [1.686, 7.896, 17.116], [1.567, 6.173, 19.009], [3.605, 2.697, 22.708], [1.463, 9.563, 19.299], [8.362, 2.304, 13.11], [2.184, 6.309, 14.98], [5.678, 6.449, 22.821], [2.859, 0.828, 21.116], [1.812, 6.146, 21.276], [2.901, 6.085, 17.204], [5.479, 8.034, 20.713], [6.137, 3.975, 23.325], [5.196, 1.935, 13.892], [8.163, 9.514, 16.706], [9.267, 4.558, 17.168], [5.352, 4.457, 18.877], [6.966, 2.49, 22.406], [2.88, 9.691, 16.779], [0.294, 7.368, 15.339], [6.7, 9.015, 15.38], [3.26, 0.917, 13.753], [1.445, 6.119, 11.973], [4.524, 4.797, 14.779], [2.242, 4.319, 13.784], [6.702, 9.852, 19.295], [9.506, 6.171, 14.318], [8.58, 4.341, 14.082], [2.97, 2.695, 15.228], [3.901, 5.651, 12.546], [9.55, 6.166, 19.223], [7.246, 3.132, 15.456], [9.516, 7.533, 17.049], [2.886, 7.557, 12.955], [5.154, 7.265, 14.012], [10.556, 7.576, 10.413], [6.446, 2.62, 12.375], [9.692, 6.916, 12.219]]}, "notes_on_the_results": {"known_limit": "Where our DFT code holds a lanthanide's 4f shell in the core, it uses pslibrary's PAW files with an added f projector. That projector was set by agreement with VASP, so a repeat in VASP isn't wholly independent. "}, "run_times": ["melt and quench of 2 cells with the learned potential PET-MAD, 64 runs (164 atoms): 2,231 to 6,120 s each on 4 vCPUs (AMD EPYC, Intel Xeon).", "r²SCAN relaxation in our DFT code, 128 runs (164 atoms): 119 to 1,340 s each on 16 vCPUs (AMD EPYC, Intel Xeon).", "HSE06 single point in our DFT code, 4 runs (164 atoms): 562 to 1,025 s each on 16 vCPUs (AMD EPYC, Intel Xeon)."]}